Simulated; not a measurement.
{"formula": "Y3Ge4", "space_group": "Cmcm", "property": "surface energy and work function", "of": {"face": "(0 0 1)", "termination": "half a plane of Ge, with Y at 1.38 Å beneath it as cut"}, "method": {"name": "r²SCAN on a slab", "program": "dft"}, "notes": ["The cut leaves half of one plane on each side, and a face that ends in a whole plane can have very different values.", "The cut breaks 23.0 Y–Ge (2.98 to 3.60 Å) and 9.2 Ge–Ge (2.87 Å) bonds per nm², for the two new faces together.", "The slab is bare and stoichiometric. A learned potential (PET-OMat) chose its cut and starting positions, from which r²SCAN relaxed it."], "caution": "Some of these results are doubtful; see the notes after them.", "structure": {"cell": {"a": 4.075, "b": 10.672, "c": 14.267}, "sites": [["Y", "4c", 0, 0.0461, 0.25], ["Y", "8f", 0, 0.3309, 0.0965], ["Ge", "4a", 0, 0, 0], ["Ge", "4c", 0, 0.7731, 0.25], ["Ge", "8f", 0, 0.3797, 0.6091]], "relaxed_in": "r²SCAN", "starting_structure": "a calculated one from the Materials Project", "slab": {"atoms": 28, "thickness_A": 14.3, "surface_cell": {"a": 5.71, "b": 8.11, "gamma": 69.8}}}, "values": {"surface_energy_J_per_m2": null, "work_function_eV": null}, "ground_state": {"method": "r²SCAN", "program": "dft", "energy_above_hull_meV_per_atom": 0, "magnetic_order": "none"}, "notes_on_the_results": {"notes": ["More than 3.5 Å below the face, neighbouring atoms move 0.6 Å against each other as the slab relaxes, so it may no longer be a piece of this crystal. So its figures are unreliable, and none is given as a value."], "on_the_method": {"known_error": "None applies, since it gives no value."}}, "run_times": {"this_property": ["The learned potential PET-OMat, screening and relaxations of candidate slabs, 3 runs (at most 112 atoms): from 43 s (1 face) to 8.3 min (14 faces) on 16 vCPUs (AMD EPYC), summing to 9.9 min.", "r²SCAN relaxation in a fixed cell, 4 runs (cell with vacuum): from 2.3 min (28 atoms, 35 k-points, 7 steps) to 29 min (70 atoms, 12 k-points, 12 steps) on 16 vCPUs, summing to 42 min.", "r²SCAN single point, 8 runs: from 31 s (14 atoms, 728 k-points) to 11 min (70 atoms, 24 k-points, cell with vacuum) on 16 vCPUs (AMD EPYC), summing to 19 min.", "Together these used 19 vCPU-hours.", "These runs were for 4 cuts of its faces together."]}}